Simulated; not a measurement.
{"material": "amorphous Si₇₂H₂₂N₆ at 1.981 g/cm³", "nominal_atomic_percent": {"H": 22.0, "N": 6.0, "Si": 72.0}, "how_its_cells_were_made": "Learned potentials (NEPs) cooled 6 melts of about 118 atoms (starting temperature 2100 to 2300 K) at 4.7 to 20 K/ps, at the stated density. Of several coolings of each, the amorphous one of lowest energy was annealed by the learned potential PET-MAD. The amorphous ones were 6 from NEP89. VASP, in r²SCAN+rVV10 without spin, then relaxed each glass's atoms at 0 K. Springs hindered gas molecules from forming while it was hot. The density is an input. So fast a quench leaves far more dangling bonds than a real film has, and the composition may really crystallise or unmix.", "cell": "Number 3 of 6. One cell's values scatter about the glass's.", "atoms_in_the_cell": {"H": 25, "N": 7, "Si": 83}, "structure": {"method": "A learned potential's quench, last relaxed in r²SCAN+rVV10 by our DFT code.", "cubic_cell_side_angstrom": 12.718, "positions_angstrom": {"H": [[8.51, 5.44, 5.08], [5.59, 5.22, 0.76], [6.4, 9.21, 1.36], [7.5, 3.26, 11.46], [7.36, 2.89, 7.78], [7.64, 1.17, 6.39], [6.0, 7.75, 4.23], [6.19, 6.87, 2.84], [3.24, 8.81, 10.76], [7.92, 1.57, 10.06], [7.39, 4.79, 3.44], [8.43, 4.01, 9.64], [9.61, 7.74, 0.74], [8.17, 7.16, 8.76], [4.15, 9.56, 2.3], [3.83, 5.74, 2.41], [10.31, 2.54, 11.18], [8.52, 9.63, 2.2], [8.33, 8.67, 11.86], [6.11, 10.42, 3.46], [4.82, 9.38, 12.54], [5.34, 8.68, 10.66], [3.9, 6.98, 0.6], [4.83, 6.39, 9.96], [9.89, 6.71, 10.92]], "N": [[9.77, 0.02, 11.03], [1.71, 2.1, 4.26], [3.08, 7.48, 0.27], [9.42, 0.57, 8.16], [5.51, 7.36, 3.42], [10.44, 2.43, 10.17], [2.4, 10.34, 12.7]], "Si": [[3.41, 9.03, 12.38], [5.52, 10.13, 2.12], [11.62, 10.5, 9.49], [9.86, 10.86, 4.88], [9.78, 10.3, 2.64], [12.67, 8.11, 12.43], [10.44, 1.4, 6.97], [0.33, 11.45, 7.93], [1.01, 9.49, 2.91], [9.88, 5.45, 5.67], [8.68, 12.04, 12.22], [10.88, 5.59, 10.89], [4.58, 0.78, 2.93], [1.79, 2.81, 0.52], [3.95, 5.26, 9.49], [6.08, 0.01, 8.22], [11.49, 8.72, 3.0], [0.01, 6.36, 9.53], [12.58, 1.02, 7.82], [3.71, 2.86, 2.03], [10.69, 7.3, 6.8], [3.47, 7.88, 7.67], [0.74, 0.89, 3.39], [0.78, 5.46, 3.38], [6.17, 2.66, 11.77], [10.43, 3.76, 7.2], [5.41, 9.32, 7.62], [5.96, 2.35, 7.85], [4.88, 3.15, 9.79], [1.36, 11.4, 4.27], [0.42, 10.17, 6.02], [3.13, 12.62, 10.41], [7.82, 10.92, 5.87], [6.51, 0.34, 12.15], [2.96, 5.6, 7.4], [9.91, 4.05, 9.45], [4.06, 6.48, 3.69], [7.59, 3.52, 2.67], [1.26, 0.62, 1.12], [9.33, 10.09, 9.1], [8.14, 9.93, 11.08], [11.17, 4.98, 0.6], [11.5, 12.32, 10.99], [2.55, 11.2, 8.67], [2.82, 2.07, 9.52], [5.75, 3.76, 1.09], [3.85, 4.78, 5.36], [0.11, 8.6, 10.16], [4.41, 11.41, 7.07], [1.3, 3.07, 10.95], [1.59, 8.17, 6.28], [10.17, 12.22, 1.43], [8.33, 11.89, 7.92], [6.01, 9.81, 9.96], [1.65, 6.51, 12.57], [11.01, 1.28, 2.88], [10.05, 0.49, 4.86], [1.93, 7.52, 3.97], [1.64, 2.42, 7.39], [10.97, 7.28, 1.14], [2.84, 1.6, 5.57], [0.83, 9.98, 0.7], [2.32, 8.98, 9.39], [7.12, 8.7, 6.15], [12.21, 1.71, 10.06], [8.76, 8.19, 7.83], [10.21, 3.5, 2.45], [4.97, 2.75, 5.71], [0.72, 4.82, 1.16], [3.52, 12.2, 4.89], [12.25, 11.93, 0.42], [0.28, 6.35, 7.21], [5.39, 12.06, 10.33], [12.68, 4.08, 6.52], [1.84, 5.35, 10.56], [5.06, 12.18, 1.06], [6.36, 1.9, 3.96], [11.2, 9.03, 5.33], [11.56, 4.51, 4.31], [7.72, 0.42, 5.1], [9.28, 1.07, 9.79], [2.93, 12.04, 0.0], [2.34, 3.71, 3.83]]}}, "density": {"method": "It's an input.", "g_per_cm3": 1.98}, "pressure": {"method": "The static pressure at that density, in r²SCAN+rVV10 by our DFT code.", "known_error": "It was within 1.5 GPa of VASP's in 19 films. It depends on the quench, and isn't a prediction of a deposited film's stress.", "gpa": -0.6}, "thermal_conductivity": {"method": "Calculated by the harmonic theory of Allen and Feldman, in r²SCAN+rVV10 without spin, by our plane-wave PAW DFT code. That relaxed the cell's atoms again at its volume, to 0.003 eV/Å, and found its force constants by perturbation theory, at 500 eV and the k-point (¼, ¼, ¼). They were interpolated to 4×4×4 wavevectors, with the long-ranged forces of the Born charges. A mode's diffusivity sums its couplings to the others by the heat flux, and we gave that sum's delta function a Gaussian's standard deviation of 1.1 meV, which is four spacings of the lower half of the modes. The modes have Bose–Einstein statistics, and the structure is frozen at every temperature. Anharmonicity, the long free paths of sound waves, any electrons' heat and a film's interfaces are left out.", "known_error": "It failed its check, and can read far too low. For 17 films of silicon nitride, silicon and carbon at room temperature, it gave a median 0.7 of the measured value, and 0.4 to 1.0 for eight in ten. It told them apart no better than one constant does. Hydrogenated silicon came out at a third of the measured value, and a bulk diamond-like carbon at under a tenth. Three carbon films read 0.8 to 1.5 at room temperature, and 0.4 to 0.9 at 100 K.", "cautions": ["Some of these results are doubtful; see the notes after them."], "at_300_k_w_per_m_k": 0.529, "along_x_y_and_z_at_300_k_w_per_m_k": [0.448, 0.544, 0.596], "by_temperature_w_per_m_k": {"100 K": 0.327, "150 K": 0.422, "200 K": 0.477, "250 K": 0.509, "300 K": 0.529, "400 K": 0.552, "500 K": 0.564, "600 K": 0.57}, "notes_on_the_results": {"cautions": ["In this cell, halving or doubling the Gaussian changes the value at 100 K by 12%."]}}, "dielectric_response": {"method": "Perturbation theory in r²SCAN+rVV10 by our DFT code, on a shifted 2×2×2 mesh, with the ions' part from the harmonic modes at Γ. One soft mode can dominate that part in a cell.", "known_error": "These weren't checked against measurements, and defect levels in a quenched cell's gap can inflate them. In 16 cells the electronic constant was a median 7% above that of a method in VASP, and the static one 11%.", "electronic_dielectric_constant": 11.3, "static_dielectric_constant": 13.0, "mean_born_charges_e": {"H": -0.45, "N": -2.82, "Si": 0.37}}, "run_times": ["r²SCAN+rVV10 relaxation, perturbation theory with a field and Allen–Feldman sums in our DFT code (115 atoms): 2,117 s on 16 vCPUs (AMD EPYC)."]}